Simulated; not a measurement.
{"formula": "ErAu4", "space_group": "I4/m", "property": "Mössbauer parameters", "of": {"nucleus": "197Au"}, "method": {"name": "r²SCAN", "program": "our DFT code", "known_error": "Those of linear gold(I) were 11 to 38% too small, and those of square-planar gold(III) up to 1.9 mm/s off, most of all where the measured one is near zero."}, "notes": ["Spin–orbit coupling is left out, which can move the gradients at and beside Au. In our tests it moved some heavy elements' by next to nothing, and Bi's in Bi₂Se₃ by over half.", "The remaining notes are on the crystal's structure and ground state.", "Er is calculated as trivalent, with its 4f electrons held in the core, so their moment and levels are left out. Its PAW file is pslibrary's, regenerated with an added f projector that was set by agreement with VASP.", "The ground state's values with spin–orbit coupling are our DFT code's without it, plus the changes that VASP finds in r²SCAN, since our DFT code can't add it with our PAW files that hold 4f electrons in the core."], "values": {"sites": {"Au": {"isomer_shift_mm_per_s": null, "quadrupole_splitting_mm_per_s": -0.92, "Vzz_1e21_V_per_m2": -8.13, "asymmetry": 0.64, "Vzz_axis": "at right angles to c"}}}, "structure": {"cell": {"a": 6.716, "c": 4.157}, "sites": [["Er", "2a", 0, 0, 0], ["Au", "8h", 0.1994, 0.3996, 0]], "relaxed_in": "r²SCAN", "starting_structure": "a calculated one from the Materials Project"}, "ground_state": {"method": "r²SCAN", "program": "our DFT code", "energy_above_hull_meV_per_atom": 0, "magnetic_order_without_4f_moments": "none"}, "notes_on_the_results": {"notes": ["The parameters are for atoms at rest. Velocities are for the γ ray of 77.3 keV. The splitting has the sign of eQVzz, for the ground level's tabulated quadrupole moment Q of +547 mb (Stone, IAEA, INDC(NDS)-0833, 2021).", "At Au the isomer shift comes out as +2.11 mm/s.", "By Löwdin's projections in our DFT code, Au's d orbitals hold 9.68 electrons, and dxy + dx²−y² − (dxz + dyz)/2 − dz² is −0.02, with z along the axis of Vzz. These counts move charge from anions to cations, so they compare only between sites with like neighbours, and to about 0.03 electron. A positive imbalance makes Vzz more positive, but uneven p orbitals, which aren't counted, often outweigh it.", "The isomer shift is against a source in Pt, from the density at the nucleus by a straight line that is fitted to the measured shifts of 12 sites. It misses those by nearly a fifth of their range, so the shift isn't given as a value. Any hyperfine field from the 4f moments of Er is left out."]}, "run_times": {"this_property": ["Our DFT code, r²SCAN single point with electric field gradients (5 atoms, 4,320 k-points): 42 s on 4 vCPUs (Intel Xeon).", "Our DFT code, r²SCAN single point with electric field gradients on a coarser k-mesh as a check (5 atoms, 2,048 k-points): 47 s on 4 vCPUs (Intel Xeon).", "Our DFT code, r²SCAN single point (5 atoms, 1,215 k-points): 22 s on 4 vCPUs (AMD EPYC).", "Together these used 7.4 vCPU-minutes."]}}